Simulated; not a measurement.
{"formula": "Na2LiInSb2", "space_group": "Ibam", "property": "orbital make-up of the electronic states", "method": {"name": "r²SCAN+rVV10, with Löwdin's projections of the states", "program": "our DFT code", "known_error": "In our tests on 61 crystals, our DFT code and VASP agreed within 0.05 eV on a centre and 1 point on a share nine times in ten, but another choice of orbitals often changes a share by 10 to 60% of itself, and typically moves a centre by 0.1 eV, or by 0.3 for an early metal's d and 0.7 for a metal's p."}, "notes": ["Our DFT code projects the states on free atoms' orbitals, made orthogonal by Löwdin's method, and our own script averages over energy, so counts and shares are approximate.", "A shell's centre is the mean energy of the middle 80% of its filled states, over all its element's atoms, and its marks are the means around their 10% and 90% points. Its count includes its share of the bonds, so a formally empty shell has one too.", "Energies are from the valence-band top, and states are counted down to −17 eV. A shell may have gaps between its marks, so its centre is a mean and needn't be a level. Weight in a distant band can pull a mark far out, and the centre too.", "The shares of the highest filled and the lowest empty state are means over any states that are degenerate with them. Those within 0.3 eV can differ, since a flatter band nearby can outweigh that state.", "The rest of the states lies in shells that aren't named, such as most elements' outer s, or in no orbital, as between the atoms. Most metals' empty p shells aren't projected on, so their neighbours' counts and shares take in part of that weight.", "These states are calculated without spin–orbit coupling, which would split In 5p and Sb 5p, and could mix or swap the make-up of the band edges.", "The remaining notes are on the crystal's structure and ground state.", "With spin–orbit coupling a gap in r²SCAN+rVV10 is usually too narrow, so it needn't be nearer the real one than the gap without."], "caution": "The crystal's structure or ground state is in some doubt; see the notes after the results.", "structure": {"cell": {"a": 6.256, "b": 15.087, "c": 6.82}, "sites": [["Na", "8j", 0.2511, 0.3249, 0], ["Li", "4a", 0, 0, 0.25], ["In", "4b", 0.5, 0, 0.25], ["Sb", "8j", 0.2494, 0.1147, 0]], "relaxed_in": "r²SCAN+rVV10", "starting_structure": "a calculated one from the Alexandria database"}, "values": {"filled_shells": {"In 5s": {"electrons_per_atom": 1.1, "centre_eV": -6.05, "lower_mark_eV": -10.0, "upper_mark_eV": -4.0}, "In 5p": {"electrons_per_atom": 2.0, "centre_eV": null, "lower_mark_eV": null, "upper_mark_eV": -1.5}, "Sb 5s": {"electrons_per_atom": 1.6, "centre_eV": -8.69, "lower_mark_eV": -10.0, "upper_mark_eV": -4.8}, "Sb 5p": {"electrons_per_atom": 4.2, "centre_eV": -1.81, "lower_mark_eV": -4.2, "upper_mark_eV": -0.6}}, "shares_within_0.3_eV_of_the_valence_band_top_percent": {"Sb 5p": 94, "In 5p": 2, "the rest": 3}, "shares_within_0.3_eV_of_the_conduction_band_bottom_percent": {"Sb 5p": 41, "In 5s": 37, "In 5p": 4, "Sb 5s": 1, "the rest": 18}, "shares_of_the_highest_filled_state_percent": {"Sb 5p": 98, "the rest": 2}, "shares_of_the_lowest_empty_state_percent": {"Sb 5p": 45, "In 5s": 39, "the rest": 15}}, "ground_state": {"method": "r²SCAN+rVV10", "program": "our DFT code", "energy_above_hull_meV_per_atom": 0, "magnetic_order": "none"}, "notes_on_the_results": {"notes": ["Part of In 5p lies far down, among the s bands, which pull its lower mark down to −9.1 eV, and can pull its centre too, which comes out at −4.08 eV, so neither is given as a value.", "The remaining notes are on the crystal's structure and ground state.", "In r²SCAN+rVV10, a gap as narrow as this crystal's is often half the real one, or less."]}, "run_times": {"this_property": ["Our DFT code, r²SCAN+rVV10 single point with density of states (12 atoms, 5×5×5 k-mesh, 10×10×10 k-mesh for the density of states): 63 s on 16 vCPUs (Intel Xeon)."]}}